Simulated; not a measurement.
{"formula": "CsSnIF2", "space_group": "Pm", "property": "relaxed structure and formation energy", "method": {"name": "r²SCAN+rVV10", "program": "dft"}, "notes": ["A learned potential took the relaxation's first steps, and DFT finished it. No distortion of lower symmetry was looked for, except any that an order of spins or orbitals brings, so the crystal may be unstable against one.", "The values with spin–orbit coupling rest on a further run, with no atom moved. All the others leave it out.", "The hull is built from a list of measured and predicted phases of these elements, in the same method. Most of those were relaxed by a learned potential and then loosely by DFT, which in a few left the potential's cell as it was.", "A label such as F1 counts that element's sites, in the structure's order.", "The formation energy is relative to bcc Cs, grey Sn, solid I₂ and F₂ molecules.", "Our list of phases has no other structure of this formula, so none was compared.", "The gap of a halide in r²SCAN+rVV10 is typically 25 to 35% too narrow, by our tests."], "structure": {"cell": {"a": 5.439, "b": 4.541, "c": 6.568, "beta": 99.76}, "sites": [["Cs", "1a", 0, 0, 0], ["Sn", "1b", 0.4153, 0.5, 0.6688], ["I", "1b", 0.5501, 0.5, 0.2482], ["F", "1a", 0.4745, 0, 0.7144], ["F", "1b", 0.7855, 0.5, 0.7736]], "relaxed_in": "r²SCAN+rVV10", "before_relaxation": {"source": "a calculated one from the Alexandria database", "space_group": "Pm", "cell": {"a": 5.48, "b": 4.678, "c": 6.829, "beta": 95.92}, "sites": [["Cs", "1a", 0, 0, 0], ["Sn", "1b", 0.4604, 0.5, 0.6777], ["I", "1b", 0.5298, 0.5, 0.2433], ["F", "1a", 0.4929, 0, 0.7267], ["F", "1b", 0.8358, 0.5, 0.755]]}}, "values": {"formation_energy_eV_per_atom": -2.115, "energy_above_hull_meV_per_atom": 85, "cohesive_energy_eV_per_atom": 3.61, "band_gap_eV": 3.13, "gap_is_direct": true, "least_direct_gap_eV": 3.13, "density_g_per_cm3": 4.33, "volume_Å3_per_atom": 31.97, "magnetic_order": "none", "formation_energy_with_spin_orbit_eV_per_atom": -2.105, "band_gap_with_spin_orbit_eV": 3.06, "least_direct_gap_with_spin_orbit_eV": 3.08, "dimensions_of_bonding": 3, "is_polar": true, "nearest_neighbours_Å": {"Sn–F": 2.01, "Cs–F": 2.85, "Sn–I": 2.98}, "neighbours": {"Cs": "4 F (2 at 2.85, 1 at 3.14 and 1 at 3.44 Å) and 4 I at 3.89 Å", "Sn": "3 F (1 at 2.01 and 2 at 2.31 Å) and 1 I at 2.98 Å [SnF₃I, all to one side, with angles of 81, 86, 94 and 160°]", "I": "1 Sn at 2.98 Å and 4 Cs at 3.89 Å", "F1": "2 Sn at 2.31 Å (160° apart) and 2 Cs at 3.14 and 3.44 Å", "F2": "1 Sn at 2.01 Å and 2 Cs at 2.85 Å"}, "lowest_mixture_of_other_formulas": [{"formula": "Cs2SnF6", "space_group": "P-3m1", "share_of_atoms": 0.6, "formation_energy_eV_per_atom": -3.072, "structure_is_from": "the Materials Project"}, {"formula": "CsSnI3", "space_group": "Pnma", "share_of_atoms": 0.333, "formation_energy_eV_per_atom": -1.071, "structure_is_from": "the Materials Project"}, {"formula": "Sn", "share_of_atoms": 0.067}], "energy_above_that_mixture_meV_per_atom": 85}, "notes_on_the_results": {"notes": ["Through its 1 I and 3 F, Sn shares corners with 2 Sn (Sn–F–Sn 160°). That count leaves out Cs.", "No moments survive from a start with parallel spins.", "The band gap is direct, at the zone-boundary point k = (0.5, 0.5, −0.5). Here k is in the reciprocal axes of the conventional cell."], "on_the_method": {"known_error": "On compounds with a large volume per atom in our tests, it missed measured formation enthalpies by 0.06 eV per atom and volumes by 1.7% on average. Its competing phases and elements may have used any of our builds. Put on one zero, their energies agreed within 0.13 meV per atom in nine of ten, but about one magnetic run in fifty ended in another state."}}, "run_times": {"relaxation_and_ground_state": ["The learned potential PET-MAD, first guess at the structure, which DFT may not use (5 atoms): 14 s on 4 vCPUs (Intel Xeon).", "r²SCAN+rVV10 single point, 3 runs (5 atoms): from 5 s (36 k-points) to 23 s (60 k-points, spin-polarised) on 4 vCPUs (Intel Xeon), summing to 48 s.", "r²SCAN+rVV10 relaxation (5 atoms, 60 k-points, 9 steps): 27 s on 4 vCPUs (Intel Xeon).", "r²SCAN+rVV10 single point with band energies, 3 runs (5 atoms, 60 k-points): from 11 s (bands at 42 k-points) to 28 s (bands at 128 k-points) on 4 vCPUs (Intel Xeon), summing to 57 s.", "r²SCAN+rVV10+SOC single point with band energies (5 atoms, 36 k-points, bands at 12 k-points): 14 s on 4 vCPUs (Intel Xeon).", "Together these used 11 vCPU-minutes."]}}